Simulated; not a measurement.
{"formula": "YSc4Ni5", "space_group": "P4/mmm", "property": "electric field gradients and quadrupole couplings", "method": {"name": "r²SCAN", "program": "our DFT code", "known_error": "In our tests on 74 crystals, 83 quadrupole couplings of various elements lay typically 10% from the measured ones, and within 25% four times in five, though small ones can be far off."}, "notes": ["The gradients are for atoms at rest. Vzz is the tensor's principal value of largest size. A coupling is the size of eQVzz/h, for the isotope's tabulated quadrupole moment Q (Stone, IAEA, INDC(NDS)-0833, 2021). A site's number counts its element's sites in the structure's order."], "caution": "Some of these results are doubtful; see the notes after them.", "structure": {"cell": {"a": 3.191, "c": 15.945}, "sites": [["Y", "1a", 0, 0, 0], ["Sc", "2g", 0, 0, 0.2082], ["Sc", "2g", 0, 0, 0.403], ["Ni", "1d", 0.5, 0.5, 0.5], ["Ni", "2h", 0.5, 0.5, 0.1187], ["Ni", "2h", 0.5, 0.5, 0.3079]], "relaxed_in": "r²SCAN", "starting_structure": "a calculated one from the Alexandria database"}, "values": {"sites": {"Y": {"Vzz_1e21_V_per_m2": -7.22, "asymmetry": 0.0}, "Sc1": {"Vzz_1e21_V_per_m2": 0.9, "asymmetry": 0.0, "Vzz_axis": "along c", "isotope": "45Sc", "quadrupole_coupling_size_MHz": 4.79, "highest_NQR_line_MHz": 1.03}, "Sc2": {"Vzz_1e21_V_per_m2": 1.05, "asymmetry": 0.0, "Vzz_axis": "along c", "isotope": "45Sc", "quadrupole_coupling_size_MHz": 5.61, "highest_NQR_line_MHz": 1.2}, "Ni1": {"Vzz_1e21_V_per_m2": 0.01}, "Ni2": {"Vzz_1e21_V_per_m2": -0.86, "asymmetry": 0.0, "isotope": "61Ni", "quadrupole_coupling_size_MHz": 3.38, "highest_NQR_line_MHz": 1.69}, "Ni3": {"Vzz_1e21_V_per_m2": -0.35, "asymmetry": 0.0, "isotope": "61Ni", "quadrupole_coupling_size_MHz": 1.35, "highest_NQR_line_MHz": 0.677}}}, "ground_state": {"method": "r²SCAN", "program": "our DFT code", "energy_above_hull_meV_per_atom": 19, "magnetic_order": "none"}, "notes_on_the_results": {"notes": ["The gradient at Ni1, Ni2 and Ni3 is less sure than the known error says. In our repeats of gradients over 0.3 × 10²¹ V/m² that passed our other checks, our DFT code's and VASP's sizes differed by over a quarter at 17 of 48 sites of Ni and 12 of 44 of Ir, against 4% of all others.", "At Y, Ni1, Ni2 and Ni3, a coarser mesh of k-points may change the gradient by up to a quarter, or by 0.04 × 10²¹ V/m² where it is small.", "At Ni1 the asymmetry comes out as 0.00, and 61Ni's coupling and highest NQR line as 0.037 and 0.019 MHz. Only Vzz is given as a value, and it shows only that the gradient is near zero, since in a metal so small a one may be mostly the k-mesh's noise."]}, "run_times": {"this_property": ["Our DFT code, r²SCAN single point with electric field gradients (10 atoms, 2,592 k-points): 22 s on 16 vCPUs (AMD EPYC).", "Our DFT code, r²SCAN single point with electric field gradients (10 atoms, 1,176 k-points): 25 s on 4 vCPUs (AMD EPYC).", "Together these used 7.5 vCPU-minutes."]}}